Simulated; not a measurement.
{"formula": "Cr2S2BrCl", "space_group": "Pmm2", "property": "effective masses", "method": {"name": "r²SCAN+rVV10 without spin–orbit coupling or phonons, as the bare bands' conductivity masses, averaged over each edge's carriers at 300 K", "program": "The DFT code and BoltzTraP2 26.3.1", "known_error": "We have no test on magnets, whose masses depend strongly on the functional."}, "notes": ["The layers lie in the ab plane.", "A carrier's mass is the harmonic mean over directions.", "The distance to the next band is the least at one k-point, among the states within 0.1 eV of the edge.", "A density-of-states mass is that of one band with both spins which would hold as many carriers.", "The moments are held in their order, which a real crystal may have lost at 300 K. Another order, even of nearly the same energy, can halve or double a heavy mass.", "Coordinates of k are in the reciprocal axes of the conventional cell.", "The remaining notes are on the crystal's structure and ground state.", "Without a U, the gap in r²SCAN+rVV10 of a compound with moments on an open d shell can be several times too narrow.", "r²SCAN+rVV10 can choose the wrong magnetic order, or give one to a crystal that really has none."], "caution": "Some of these results are doubtful; see the notes after them.", "structure": {"cell": {"a": 3.48, "b": 4.754, "c": 7.639}, "sites": [["Cr", "1a", 0, 0, 0], ["Cr", "1d", 0.5, 0.5, 0.2654], ["S", "1b", 0, 0.5, 0.0524], ["S", "1c", 0.5, 0, 0.2136], ["Br", "1b", 0, 0.5, 0.4993], ["Cl", "1c", 0.5, 0, 0.7889]], "relaxed_in": "r²SCAN+rVV10", "starting_structure": "a calculated one from the Materials Project"}, "values": {"electron_mass_mₑ": 0.63, "electron_masses_by_direction_mₑ": {"along b": 0.21, "along a": 12, "along c": 50}, "electron_mass_within_layers_mₑ": 0.42, "electron_density_of_states_mass_mₑ": 3.8, "effective_density_of_conduction_states_at_300_K_per_cm3": 1.9e+20, "conduction_bottom_at": "zone-boundary point k = (0.5, 0, 0)", "distance_to_the_next_conduction_band_of_its_spin_eV": 0.02, "distance_to_the_conduction_bottom_of_the_other_spin_eV": 1.01, "hole_mass_mₑ": 0.98, "hole_masses_by_direction_mₑ": {"along b": 0.45, "along a": 2.3, "along c": 2.6}, "hole_mass_within_layers_mₑ": 0.75, "hole_density_of_states_mass_mₑ": 0.84, "effective_density_of_valence_states_at_300_K_per_cm3": 1.9e+19, "valence_top_at": "zone-boundary point k = (0, 0, 0.5)", "distance_to_the_next_valence_band_of_its_spin_eV": 0.32, "distance_to_the_valence_top_of_the_other_spin_eV": 0.39}, "ground_state": {"method": "r²SCAN+rVV10", "program": "dft", "energy_above_hull_meV_per_atom": 2, "magnetic_order": "ferromagnetic", "kind_of_order_is_decided_in_this_method": false}, "notes_on_the_results": {"notes": ["The conduction band comes within 0.02 eV of its bottom at the zone-boundary point k = (0, 0, 0.5) too.", "HSE06 puts the conduction bottom at Γ, so the electrons' masses may differ from these.", "HSE06 puts the valence top at Γ, so the holes' masses may differ from these.", "The gap of these bands, 0.94 eV, is well under HSE06's, 1.81, but HSE06 can overstate the gaps of such compounds, so either may be the nearer.", "The remaining notes are on the crystal's structure and ground state.", "The magnetic order is undecided, since the lowest states are too close to rank with confidence.", "The gap depends on the order: in r²SCAN+rVV10 and on the same k-points, another state, with opposed spins and no net moment, has a gap that is 0.13 eV wider."]}, "run_times": {"this_property": ["r²SCAN+rVV10 single point with band energies, 6 runs (6 atoms, 320 k-points, spin-polarised): from 9 s (bands at 88 k-points) to 21 s (bands at 320 k-points) on 16 vCPUs, summing to 90 s.", "r²SCAN+rVV10 single point with band energies (6 atoms, 320 k-points, bands at 1 k-point, spin-polarised): 13 s on 4 vCPUs (AMD EPYC).", "BoltzTraP2, band interpolation and Boltzmann transport (6 atoms, 7 bands, 678 irreducible k-points): 32 s on 4 vCPUs (Intel Xeon).", "Together these used 27 vCPU-minutes."]}}